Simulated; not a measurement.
{"formula": "LiCeBiS4", "space_group": "Imma", "property": "refractive index and optical absorption", "method": {"name": "r²SCAN+rVV10 by independent particles, moved to HSE06's gap, without excitons, local fields, phonons or spin–orbit coupling", "program": "dft", "known_error": "In our tests on 54 crystals with direct gaps over 1.2 eV, it missed the refractive index measured below the gap by 3% on average, while Abbe numbers were about a quarter too high, and absorption near the edge was often only half the measured."}, "notes": ["If p, d or f levels of Bi form a band edge, spin–orbit coupling mixes them, which can brighten a weak or forbidden transition, though not one that parity forbids, and can shrink the spread between polarisations. r²SCAN+rVV10 misplaces the f levels of Ce, so the transitions from or to them are unreliable.", "The onsets share the error of HSE06's gap. In our three tests on gaps that end in an empty f level, HSE06 without spin–orbit coupling lay 0 to 1.1 eV above the measured optical gap.", "Coordinates of k are in the reciprocal axes of the conventional cell.", "The remaining notes are on the crystal's structure and ground state.", "r²SCAN leaves the 4f electron of trivalent Ce at the Fermi level, which can make an insulator a metal. A partly filled 4f shell has several states in r²SCAN, and a calculation can end in one that is up to 0.1 eV per atom above the lowest.", "With spin–orbit coupling a gap in r²SCAN+rVV10 is usually too narrow, so it needn't be nearer the real one than the gap without."], "caution": "Some of these results are doubtful; see the notes after them.", "values": {"refractive_index_at_long_wavelengths": 2.65, "electronic_permittivity": 7.01, "refractive_index_at_589_nm": 3.07, "refractive_index_at_589_nm_by_polarisation": {"along a": 2.95, "along b": 3.09, "along c": 3.16}, "birefringence_at_long_wavelengths": 0.072, "birefringence_at_589_nm": 0.216, "abbe_number": null, "onset_of_direct_absorption_at_1_per_μm_eV": 1.86, "onset_above_band_gap_eV": 0.24, "onset_of_direct_absorption_at_10_per_μm_eV": 2.62, "direct_absorption_at_589_nm_per_μm": 5.8, "efficiency_of_an_ideal_solar_cell_0.5_μm_thick_by_direct_absorption_percent": 23.8}, "structure": {"cell": {"a": 7.891, "b": 8.119, "c": 11.293}, "sites": [["Li", "4e", 0, 0.25, 0.6276], ["Ce", "4a", 0, 0, 0], ["Bi", "4c", 0.25, 0.25, 0.25], ["S", "8h", 0, 0.0047, 0.2394], ["S", "8i", 0.2339, 0.25, 0.002]], "relaxed_in": "r²SCAN+rVV10", "starting_structure": "a calculated one from the Alexandria database"}, "ground_state": {"method": "r²SCAN+rVV10", "program": "dft", "energy_above_hull_meV_per_atom": 59, "magnetic_order": "none"}, "notes_on_the_results": {"notes": ["Every transition is moved up by 0.76 eV, which makes the least direct gap 1.65 eV, as in HSE06. That is also its band gap, to within 0.02 eV.", "The transition across r²SCAN+rVV10's least direct gap, at the zone-boundary point k = (0, 0, 1), is forbidden or nearly so: its Kane energy 2|p|²/m is under 0.01 eV. The first transition at that point whose mean Kane energy is 1 eV or more lies 2.63 eV higher.", "Some polarisation reaches 1 per μm at 1.76 eV, and at 1.88 eV all of them do, a spread of 0.12 eV. By axis, it is first reached at 1.76 eV along a, 1.87 eV along b and 1.88 eV along c. In between, the strongest absorption falls back to 1.2 per μm, at 1.85 eV.", "Up to 9 eV, the mean ε₂, smoothed by 0.1 eV, has 5 peaks, of which the lowest in energy and the most prominent are 3.8 at 3.0 eV, 13 at 4.9 eV, 14 at 5.5 eV and 5.4 at 7.5 eV.", "Light of 589 nm lies above the direct gap, so the index there is the real part of a complex one, which we haven't tested and which can change fast with the wavelength. The mean index rises by 0.0812 from 656 to 486 nm, for an Abbe number of 25.4, which doesn't count, since the crystal absorbs at or near those wavelengths.", "Sunlight (AM1.5G) offers 24.6 mA/cm² above the band gap of 1.63 eV, of which a film 500 nm thick on a mirror, with no reflection at its front, absorbs 19.5. With only the radiative loss of a perfect absorber with that gap, a film's efficiency would be 23.8%.", "Spin–orbit coupling, which is left out, narrows the least direct gap by 0.17 eV, and may move the onsets by as much. The absorption at 589 nm could then be much stronger.", "The remaining notes are on the crystal's structure and ground state.", "Spin–orbit coupling narrows the gap in r²SCAN+rVV10 little, if at all. In our tests on such compounds of Pb, Bi or Po, that gap was typically 20 to 30% narrower than HSE06's, which may itself be too wide.", "Its Ce comes out tetravalent, with no moment, which is doubtful in a compound without N, O, F or Cl: in our tests Ce was trivalent in all 30 such compounds that had a gap and a measured structure, though most of their formulas ask for that. So the real crystal, if it exists, may have moments on Ce, and then a narrower gap or none, whatever the method's usual error."]}, "run_times": {"this_property": ["HSE06 single point with band energies (14 atoms, 48 k-points, bands at 5 k-points): 5.5 min on 16 vCPUs (Intel Xeon).", "r²SCAN+rVV10 single point with independent-particle optics (14 atoms, 5×5×5 k-mesh, 144 bands, k·p interpolation between the k-points): 1.8 min on 4 vCPUs (Intel Xeon).", "r²SCAN+rVV10 single point with independent-particle optics (14 atoms, 5×5×5 k-mesh, 1 k-point for the optics, 46 empty bands): 40 s on 16 vCPUs (Intel Xeon).", "Together these used 1.8 vCPU-hours."]}}